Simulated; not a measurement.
{"formula": "Mg2Pb", "space_group": "Fm-3m", "property": "the gap and the moments in a hybrid functional", "method": {"name": "a hybrid functional, starting from the crystal as relaxed in r²SCAN", "program": "dft", "settings": {"hybrid": "r2SCAN0"}, "run_in": "r²SCAN0", "as_run": ["The DFT code calculated the crystal as relaxed in r²SCAN, with no atom moved, in r²SCAN0, which has 25% exact exchange at every range, with the rest of exchange and correlation from r²SCAN."], "in_general": "Bands and any moments are made self-consistent in the hybrid from the ground state's magnetic order, with atoms held and without spin–orbit coupling. The less a crystal screens, the more exact exchange it needs. In our tests against 125 nonmagnetic solids' measured gaps, HSE06 was mostly nearer where PBE0 gave under 5 eV, which averaged 0.5 too wide. PBE0 was nearer above. Beyond 6.5 eV both fell short. The DFT code gives the levels and the moments, and our own scripts find the band edges among them.", "caveats": ["Spin–orbit coupling, which is left out, may narrow or close this gap. In our tests on 186 insulators with lead, pooled over methods from PBE and r²SCAN to hybrids and G₀W₀, it took 0.3 eV off the gap in the median, and up to 1.4."]}, "notes": ["The DFT code calculated the crystal as relaxed in r²SCAN, with no atom moved, in r²SCAN0, which has 25% exact exchange at every range, with the rest of exchange and correlation from r²SCAN."], "values": {"band_gap_by_r²SCAN0_in_eV": 1.05}, "structure": {"cell": {"a": 6.828}, "sites": [["Mg", "8c", 0.25, 0.25, 0.25], ["Pb", "4a", 0, 0, 0]], "relaxed_in": "r²SCAN", "starting_structure": "a measured one from the Crystallography Open Database"}, "notes_on_the_results": {"notes": ["Band gap (r²SCAN0): 1.05 eV, indirect, from Γ to X. The least direct gap is 1.48 eV, at Γ. Spin–orbit coupling, which is left out, may narrow or close this gap. In our tests on 186 insulators with lead, pooled over methods from PBE and r²SCAN to hybrids and G₀W₀, it took 0.3 eV off the gap in the median, and up to 1.4. r²SCAN's own gap is 0.26 eV, and its least direct gap is 0.67 eV."]}, "run_times": {"this_calculation": ["r²SCAN0 single point (3 atoms, 6×6×6 k-mesh): 6 s on 16 vCPUs (Intel Xeon).", "r²SCAN0 single point with band energies, 2 runs (3 atoms, 6×6×6 k-mesh, bands at 2 k-points): 26 to 51 s each on 16 vCPUs (Intel Xeon).", "Together these used 22 vCPU-minutes."]}}